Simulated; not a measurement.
{"formula": "Fe3O4", "space_group": "Fd-3m", "property": "the elastic constants, and the bulk, shear and Young's moduli, in a hybrid", "method": {"name": "small strains in a hybrid, starting from the crystal as relaxed in HSEsol", "program": "dft", "run_in": "HSEsol", "in_general": "The crystal is strained slightly along each independent direction, in the hybrid that relaxed it and its own magnetic order. Each cell's atoms are relaxed on a coarse k-mesh, and r²SCAN's change of stress on a fine one corrects for that, except in a magnetic or correlated insulator, or where a strain nearly closes r²SCAN's gap. The moduli are Hill's means at 0 K. The DFT code relaxes the crystal and each strained cell's atoms, and gives the stresses. Our own scripts combine them and fit the constants."}, "caution": "Some of these results are doubtful; see the notes after them.", "structure": {"origin_choice": 2, "cell": {"a": 8.337}, "sites": [["Fe", "8a", 0.125, 0.125, 0.125], ["Fe", "16d", 0.5, 0.5, 0.5], ["O", "32e", 0.2545, 0.2545, 0.2545]], "relaxed_in": "HSEsol", "starting_structure": "a measured one from the Crystallography Open Database"}, "values": {"bulk_modulus_in_GPa": null, "shear_modulus_in_GPa": null, "Young's_modulus_in_GPa": null}, "notes_on_the_results": {"notes": ["There are no reliable elastic constants in HSEsol. A strained cell lies 1.3 meV per atom lower than it would if its stress were linear in the strain, so the stresses give no reliable elastic constants. That can happen where a strain lets an open shell's orbitals or spins settle into another state, or where the crystal is near an instability.", "A linear fit to the stresses all the same gives, in GPa, C₁₁ = 260, C₁₂ = 176, C₄₄ = 51.4 (atoms relaxed under strains of about 1%, averaged over magnetic domains). By those the crystal would be mechanically unstable. These numbers may be far off, and don't count as results."]}, "run_times": {"this_calculation": ["HSEsol relaxation in a fixed cell for the elastic constants, 7 runs (14 atoms, 75 k-points, spin-polarised): from 4.2 min (3 steps) to 36 min (8 steps) on 16 vCPUs, summing to 2.5 h."]}}